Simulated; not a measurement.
{"formula": "CoNiCu", "space_group": "P3m1", "property": "electric field gradients and quadrupole couplings", "method": {"name": "r²SCAN", "program": "dft", "known_error": "In our tests on 74 crystals, none a known magnet or with a U, 83 quadrupole couplings lay typically 10% from the measured ones, but small ones can be far off, and in four salts with nearly degenerate d orbitals Fe's Mössbauer splittings were mostly 1.6 to 3 times too large."}, "notes": ["The gradients are those of the magnetic state, whose order, uneven filling of the orbitals or slight distortion can give a site a gradient or an asymmetry that the structure's symmetry forbids.", "The remaining notes are on the crystal's structure and ground state.", "r²SCAN puts the magnetic metals Cr, Fe and Co too low in energy beside many of their compounds, so one that has been made can seem unstable, most of all where that element is among its competing phases.", "r²SCAN can give a metal moments that are too large, or that the real one lacks, and can choose the wrong order."], "caution": "Some of these results are doubtful; see the notes after them.", "structure": {"cell": {"a": 2.476, "c": 6.195}, "sites": [["Co", "1a", 0, 0, 0], ["Ni", "1b", "1/3", "2/3", 0.3231], ["Cu", "1c", "2/3", "1/3", 0.659]], "relaxed_in": "r²SCAN", "starting_structure": "a calculated one from the Alexandria database"}, "values": {"sites": null}, "ground_state": {"method": "r²SCAN", "program": "dft", "energy_above_hull_meV_per_atom": 83, "magnetic_order": "antiferromagnetic"}, "notes_on_the_results": {"notes": ["The gradients are for atoms at rest. Vzz is the tensor's principal value of largest size, in 10²¹ V/m², and η its asymmetry. C_Q is the size of eQVzz/h, for ⁶³Cu, which has spin 3/2 and Q = −220 mb (Stone, IAEA, INDC(NDS)-0833, 2021). None is given as a value, since a gradient at Cu didn't settle.", "The gradient at Cu didn't settle, since its Vzz of about +0.14 changes by 0.04 on a coarser mesh of k-points.", "Vzz at other sites: Co +2.12, Ni −0.15. Vzz at Ni is unsure, since it changes much with the k-points.", "At another element's site that isn't called unsure, a coarser mesh of k-points may change the gradient by up to a quarter, or by 0.04 × 10²¹ V/m² where it is small."]}, "run_times": {"this_property": ["r²SCAN single point with electric field gradients, 2 runs (6 atoms, spin-polarised): 50 s (7,623 k-points) and 69 s (3,528 k-points) on 16 vCPUs."]}}